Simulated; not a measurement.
{"formula": "Y2CSb", "space_group": "P6_3/mmc", "property": "relaxed structure and formation energy", "method": {"name": "r²SCAN", "program": "dft", "known_error": "On compounds other than oxides and halides in our tests, it missed measured formation enthalpies by 0.06 eV per atom and volumes by 1.6% on average. Its competing phases and elements may have used any of our builds. Put on one zero, their energies agreed within 0.13 meV per atom in nine of ten, but about one magnetic run in fifty ended in another state."}, "notes": ["A learned potential took the relaxation's first steps, and DFT finished it. No distortion of lower symmetry was looked for, except any that an order of spins or orbitals brings, so the crystal may be unstable against one.", "The values with spin–orbit coupling rest on a further run, with no atom moved. All the others leave it out.", "The hull is built from a list of measured and predicted phases of these elements, in the same method. Most of those were relaxed by a learned potential and then loosely by DFT, which in a few left the potential's cell as it was.", "In our tests the cohesive energies of 22 transition metals missed by 0.4 eV per atom on average, and a compound carries its elements' errors in proportion.", "The states at the Fermi level are averaged over about 0.1 eV.", "The formation energy is relative to hcp Y (ferromagnetic in r²SCAN, unlike the real metal; the moments lower that metal by about 40 meV per Y atom), graphite and rhombohedral Sb.", "Our list of phases has no other structure of this formula, so none was compared."], "values": {"formation_energy_eV_per_atom": -0.807, "energy_above_hull_meV_per_atom": 128, "cohesive_energy_eV_per_atom": 5.41, "band_gap_eV": 0.0, "states_at_fermi_level_per_eV_per_atom": 0.28, "unenhanced_sommerfeld_coefficient_mJ_per_K2_per_mol_of_atoms": 0.66, "density_g_per_cm3": 5.84, "volume_Å3_per_atom": 22.14, "magnetic_order": "none", "formation_energy_with_spin_orbit_eV_per_atom": -0.808, "band_gap_with_spin_orbit_eV": 0.0, "states_at_fermi_level_with_spin_orbit_per_eV_per_atom": 0.28, "dimensions_of_bonding": 3, "is_polar": false, "nearest_neighbours_Å": {"Y–C": 2.52, "Y–Sb": 3.22}, "neighbours": {"Y": "3 C at 2.52 Å, 3 Sb at 3.22 Å and 9 Y (3 at 3.41 and 6 at 3.70 Å)", "C": "6 Y at 2.52 Å [CY₆ octahedron, angles 85 to 95°]", "Sb": "6 Y at 3.22 Å"}, "shortest_distances_of_other_pairs_Å": {"Sb–Sb": 3.7}, "lowest_mixture_of_other_formulas": [{"formula": "YSb", "space_group": "Fm-3m", "share_of_atoms": 0.4, "formation_energy_eV_per_atom": -1.399, "structure_is_from": "the Materials Project"}, {"formula": "Y3C4", "space_group": "P4/mnc", "share_of_atoms": 0.35, "formation_energy_eV_per_atom": -0.475, "structure_is_from": "the Materials Project"}, {"formula": "Y3CSb", "space_group": "Cmcm", "share_of_atoms": 0.25, "formation_energy_eV_per_atom": -0.834, "structure_is_from": "OQMD"}], "energy_above_that_mixture_meV_per_atom": 128}, "structure": {"cell": {"a": 3.698, "c": 14.957}, "sites": [["Y", "4f", "1/3", "2/3", 0.5889], ["C", "2a", 0, 0, 0], ["Sb", "2c", "1/3", "2/3", 0.25]], "relaxed_in": "r²SCAN", "before_relaxation": {"source": "a calculated one from the Alexandria database", "space_group": "P6_3/mmc", "cell": {"a": 3.685, "c": 15.116}, "sites": [["Y", "4f", "1/3", "2/3", 0.5883], ["C", "2a", 0, 0, 0], ["Sb", "2c", "1/3", "2/3", 0.25]]}}, "notes_on_the_results": {"notes": ["Through its 3 C, Y shares edges with 3 Y, and corners with 9 Y (Y–C–Y 95 to 180°). That count leaves out Sb.", "No lower state came from starting with parallel spins."]}, "run_times": {"relaxation_and_ground_state": ["The learned potential PET-MAD, first guess at the structure, which DFT may not use (8 atoms): 13 s on 4 vCPUs (AMD EPYC).", "r²SCAN single point, 5 runs (8 atoms): from 6 s (300 k-points, spin-polarised, light settings) to 16 s (676 k-points) on 4 vCPUs, summing to 52 s.", "r²SCAN relaxation (8 atoms, 300 k-points, 5 steps): 9 s on 4 vCPUs (AMD EPYC).", "r²SCAN single point with band energies (8 atoms, 363 k-points, bands at 124 k-points): 23 s on 4 vCPUs (Intel Xeon).", "r²SCAN single point with density of states (8 atoms, 128 k-points, 1,024-point k-mesh for the density of states): 16 s on 4 vCPUs (Intel Xeon).", "r²SCAN+SOC single point with density of states (8 atoms, 128 k-points, 1,024-point k-mesh for the density of states): 18 s on 16 vCPUs (Intel Xeon).", "Together these used 12 vCPU-minutes."]}}